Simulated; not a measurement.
{"material": "amorphous Hf₀.₇Si₀.₃O₁.₄₅N₀.₃₆ on 4H-SiC", "family": "amorphous insulators on GaN and silicon carbide", "design": {"channel": "4H-SiC", "host": "Hf", "guest": "Si", "share": 0.3, "nitrogen": 0.2}, "what": "one periodic stack of amorphous Hf₀.₇Si₀.₃O₁.₄₅N₀.₃₆ and 4H-SiC(0001), with two interfaces", "formula": "Hf26C120H24N16O62Si131", "method": "Quenched from the melt with the learned potential PET-MAD, and partly relaxed in r²SCAN with the channel's inner planes held. The barriers use this stack's line-up, HSE06 edges for the channel, and dielectric-dependent PBE0 edges for the vibrating glass. The channel is two mirrored halves, whose backs are capped with hydrogen and face each other across a gap.", "check_against_measurements": {"summary": "Barriers for holes were compared with 18 photoemission values from three groups, mostly of simple oxides on GaN. A change of insulator within one group's values was 0.63 eV off, against 1.03 eV for predicting no change, but among the metal oxides alone it was hardly better than predicting no change. Barriers for electrons failed the same check (1.6 eV off, no better than no change), and oxynitrides, the interface's own dipole and the other properties are unchecked.", "properties": {"barrier for holes": {"bar": "missed, with an error in a change of 0.63 eV, where 0.5 was allowed and predicting no change gives 1.03", "least_change_taken_as_resolved": "0.65 eV"}}, "failed": {"barrier for electrons": "an error in a change of 1.63 eV, against a bar of 0.50 and 1.60 for predicting no change"}}, "known_limit": "Against 12 measured cases on GaN and SiC, ten of this method's conduction edges were within about 0.8 eV, as often high as low. MgO's was about 3 eV too low, and that of an oxide of Al and Ti 1.5 eV too high. So a change in the barrier for electrons between insulators was no better than predicting none.", "caveats": ["By our own rule, a cell is partly crystallised if its cations' strongest Bragg peak is over half a perfect crystal's. Glassy ones have 0.15 to 0.4 of it, and some lie between.", "The hybrid's gaps of these glasses can miss those of real films by about 2 eV either way. Silica's is 9.9 eV against a measured 8.9 (Afanas'ev and Stesmans, 2000), and MgO's barriers on GaN are 2.3 eV for holes and 0.1 for electrons, against a measured 1.2 and 2.8 (Supardan and colleagues, 2019)."], "against_photoemission": "This very pair wasn't compared. In the check's HfO₂ on 4H-SiC, the insulator's conduction edge over the channel's valence edge is 0.23 eV above one group's measured value, and the barrier for holes is 0.57 eV above one group's measured value. Nitrogen moves the valence edge, and this design may miss by another amount.", "quench_ps": 13.8, "partly_crystallised": false, "strongest_bragg_peak_of_the_cations": 0.277, "barriers_ev": {"electrons": 0.57, "holes": 1.565}, "r2scan_gap_at_one_k_point_ev": 2.834, "largest_force_left_ev_angstrom": 0.102, "structure_from_learned_potential": {"lattice_angstrom": [[9.228, 5.328, 0.0], [-9.228, 5.328, 0.0], [0.0, 0.0, 45.691]], "sites_fractional": [["Si", 0.9978, 0.501, 0.6016], ["Si", 0.1654, 0.8365, 0.5992], ["Si", 0.0032, 0.0078, 0.5988], ["Si", 0.167, 0.3361, 0.5994], ["Si", 0.331, 0.6701, 0.6008], ["Si", 0.3292, 0.1673, 0.5993], ["Si", 0.5008, 0.5028, 0.5998], ["Si", 0.6663, 0.8375, 0.6], ["Si", 0.4984, 0.004, 0.5996], ["Si", 0.6621, 0.3388, 0.6008], ["Si", 0.8357, 0.6747, 0.6009], ["Si", 0.8319, 0.1689, 0.6001], ["C", 0.1637, 0.6662, 0.5868], ["C", 0.3325, 0.0014, 0.5856], ["C", 0.1665, 0.1714, 0.5847], ["C", 0.3345, 0.5053, 0.587], ["C", 0.4978, 0.8356, 0.5864], ["C", 0.4982, 0.3359, 0.5857], ["C", 0.6676, 0.6704, 0.5866], ["C", 0.8328, 0.004, 0.5859], ["C", 0.6665, 0.1719, 0.587], ["C", 0.8334, 0.5044, 0.5875], ["C", 0.0002, 0.8382, 0.586], ["C", 0.9982, 0.3358, 0.5869], ["Si", 0.166, 0.666, 0.545], ["Si", 0.3332, 0.0001, 0.5446], ["Si", 0.1667, 0.1674, 0.5442], ["Si", 0.3338, 0.5011, 0.545], ["Si", 0.4992, 0.8334, 0.5449], ["Si", 0.4998, 0.3338, 0.5447], ["Si", 0.667, 0.6671, 0.545], ["Si", 0.8332, 0.0009, 0.5447], ["Si", 0.6666, 0.1677, 0.545], ["Si", 0.8334, 0.5009, 0.5454], ["Si", 0.9998, 0.834, 0.5447], ["Si", 0.9994, 0.3337, 0.545], ["C", 0.1667, 0.5, 0.531], ["C", 0.3333, 0.8333, 0.531], ["C", 0.1667, 1.0, 0.531], ["C", 0.3333, 0.3333, 0.531], ["C", 0.5, 0.6667, 0.531], ["C", 0.5, 0.1667, 0.531], ["C", 0.6667, 0.5, 0.531], ["C", 0.8333, 0.8333, 0.531], ["C", 0.6667, 1.0, 0.531], ["C", 0.8333, 0.3333, 0.531], ["C", 0.0, 0.6667, 0.531], ["C", 0.0, 0.1667, 0.531], ["Si", 0.1667, 0.5, 0.4896], ["Si", 0.3333, 0.8333, 0.4896], ["Si", 0.1667, 1.0, 0.4896], ["Si", 0.3333, 0.3333, 0.4896], ["Si", 0.5, 0.6667, 0.4896], ["Si", 0.5, 0.1667, 0.4896], ["Si", 0.6667, 0.5, 0.4896], ["Si", 0.8333, 0.8333, 0.4896], ["Si", 0.6667, 1.0, 0.4896], ["Si", 0.8333, 0.3333, 0.4896], ["Si", 0.0, 0.6667, 0.4896], ["Si", 0.0, 0.1667, 0.4896], ["C", 0.1667, 0.6667, 0.4758], ["C", 0.3333, 0.0, 0.4758], ["C", 0.1667, 0.1667, 0.4758], ["C", 0.3333, 0.5, 0.4758], ["C", 0.5, 0.8333, 0.4758], ["C", 0.5, 0.3333, 0.4758], ["C", 0.6667, 0.6667, 0.4758], ["C", 0.8333, 0.0, 0.4758], ["C", 0.6667, 0.1667, 0.4758], ["C", 0.8333, 0.5, 0.4758], ["C", 0.0, 0.8333, 0.4758], ["C", 0.0, 0.3333, 0.4758], ["Si", 0.1667, 0.6667, 0.4344], ["Si", 0.3333, 0.0, 0.4344], ["Si", 0.1667, 0.1667, 0.4344], ["Si", 0.3333, 0.5, 0.4344], ["Si", 0.5, 0.8333, 0.4344], ["Si", 0.5, 0.3333, 0.4344], ["Si", 0.6667, 0.6667, 0.4344], ["Si", 0.8333, 0.0, 0.4344], ["Si", 0.6667, 0.1667, 0.4344], ["Si", 0.8333, 0.5, 0.4344], ["Si", 0.0, 0.8333, 0.4344], ["Si", 0.0, 0.3333, 0.4344], ["C", 1.0, 0.5, 0.4208], ["C", 0.1667, 0.8333, 0.4208], ["C", 0.0, 0.0, 0.4208], ["C", 0.1667, 0.3333, 0.4208], ["C", 0.3333, 0.6667, 0.4208], ["C", 0.3333, 0.1667, 0.4208], ["C", 0.5, 0.5, 0.4208], ["C", 0.6667, 0.8333, 0.4208], ["C", 0.5, 1.0, 0.4208], ["C", 0.6667, 0.3333, 0.4208], ["C", 0.8333, 0.6667, 0.4208], ["C", 0.8333, 0.1667, 0.4208], ["Si", 1.0, 0.5, 0.3794], ["Si", 0.1667, 0.8333, 0.3794], ["Si", 0.0, 0.0, 0.3794], ["Si", 0.1667, 0.3333, 0.3794], ["Si", 0.3333, 0.6667, 0.3794], ["Si", 0.3333, 0.1667, 0.3794], ["Si", 0.5, 0.5, 0.3794], ["Si", 0.6667, 0.8333, 0.3794], ["Si", 0.5, 1.0, 0.3794], ["Si", 0.6667, 0.3333, 0.3794], ["Si", 0.8333, 0.6667, 0.3794], ["Si", 0.8333, 0.1667, 0.3794], ["C", 0.1667, 0.6667, 0.3655], ["C", 0.3333, 0.0, 0.3655], ["C", 0.1667, 0.1667, 0.3655], ["C", 0.3333, 0.5, 0.3655], ["C", 0.5, 0.8333, 0.3655], ["C", 0.5, 0.3333, 0.3655], ["C", 0.6667, 0.6667, 0.3655], ["C", 0.8333, 0.0, 0.3655], ["C", 0.6667, 0.1667, 0.3655], ["C", 0.8333, 0.5, 0.3655], ["C", 0.0, 0.8333, 0.3655], ["C", 0.0, 0.3333, 0.3655], ["H", 0.1667, 0.6667, 0.3421], ["H", 0.3333, 0.0, 0.3421], ["H", 0.1667, 0.1667, 0.3421], ["H", 0.3333, 0.5, 0.3421], ["H", 0.5, 0.8333, 0.3421], ["H", 0.5, 0.3333, 0.3421], ["H", 0.6667, 0.6667, 0.3421], ["H", 0.8333, 0.0, 0.3421], ["H", 0.6667, 0.1667, 0.3421], ["H", 0.8333, 0.5, 0.3421], ["H", 0.0, 0.8333, 0.3421], ["H", 0.0, 0.3333, 0.3421], ["Si", 0.994, 0.5012, 0.0025], ["Si", 0.1681, 0.8327, 0.0009], ["Si", 0.0017, 0.0013, 0.9963], ["Si", 0.1674, 0.3381, 0.0002], ["Si", 0.3292, 0.6665, 0.0], ["Si", 0.3329, 0.1691, 0.9994], ["Si", 0.5038, 0.5079, 0.9992], ["Si", 0.6646, 0.8374, 0.9967], ["Si", 0.4983, 0.0018, 0.0012], ["Si", 0.6669, 0.3383, 0.0005], ["Si", 0.8397, 0.6756, 0.0024], ["Si", 0.8302, 0.1676, 0.9991], ["C", 0.1644, 0.6661, 0.0149], ["C", 0.3333, 0.0027, 0.014], ["C", 0.1658, 0.1687, 0.0125], ["C", 0.3352, 0.503, 0.0135], ["C", 0.4989, 0.8344, 0.0129], ["C", 0.4987, 0.3373, 0.0127], ["C", 0.6685, 0.6738, 0.013], ["C", 0.8329, 0.0006, 0.0117], ["C", 0.6656, 0.1691, 0.0135], ["C", 0.8306, 0.5034, 0.0156], ["C", 0.0059, 0.8412, 0.014], ["C", 0.9975, 0.3338, 0.0137], ["Si", 0.1664, 0.6667, 0.0556], ["Si", 0.3332, 0.0005, 0.0553], ["Si", 0.1661, 0.1665, 0.0544], ["Si", 0.3339, 0.5004, 0.0549], ["Si", 0.5003, 0.8334, 0.0547], ["Si", 0.4995, 0.3342, 0.0547], ["Si", 0.6667, 0.6685, 0.0547], ["Si", 0.8332, 0.9995, 0.054], ["Si", 0.6667, 0.167, 0.0551], ["Si", 0.8327, 0.5004, 0.056], ["Si", 0.0014, 0.8356, 0.0551], ["Si", 0.9993, 0.3328, 0.0551], ["C", 0.1667, 0.5, 0.0688], ["C", 0.3333, 0.8333, 0.0688], ["C", 0.1667, 1.0, 0.0688], ["C", 0.3333, 0.3333, 0.0688], ["C", 0.5, 0.6667, 0.0688], ["C", 0.5, 0.1667, 0.0688], ["C", 0.6667, 0.5, 0.0688], ["C", 0.8333, 0.8333, 0.0688], ["C", 0.6667, 1.0, 0.0688], ["C", 0.8333, 0.3333, 0.0688], ["C", 0.0, 0.6667, 0.0688], ["C", 0.0, 0.1667, 0.0688], ["Si", 0.1667, 0.5, 0.1102], ["Si", 0.3333, 0.8333, 0.1102], ["Si", 0.1667, 1.0, 0.1102], ["Si", 0.3333, 0.3333, 0.1102], ["Si", 0.5, 0.6667, 0.1102], ["Si", 0.5, 0.1667, 0.1102], ["Si", 0.6667, 0.5, 0.1102], ["Si", 0.8333, 0.8333, 0.1102], ["Si", 0.6667, 1.0, 0.1102], ["Si", 0.8333, 0.3333, 0.1102], ["Si", 0.0, 0.6667, 0.1102], ["Si", 0.0, 0.1667, 0.1102], ["C", 0.1667, 0.6667, 0.124], ["C", 0.3333, 0.0, 0.124], ["C", 0.1667, 0.1667, 0.124], ["C", 0.3333, 0.5, 0.124], ["C", 0.5, 0.8333, 0.124], ["C", 0.5, 0.3333, 0.124], ["C", 0.6667, 0.6667, 0.124], ["C", 0.8333, 0.0, 0.124], ["C", 0.6667, 0.1667, 0.124], ["C", 0.8333, 0.5, 0.124], ["C", 0.0, 0.8333, 0.124], ["C", 0.0, 0.3333, 0.124], ["Si", 0.1667, 0.6667, 0.1653], ["Si", 0.3333, 0.0, 0.1653], ["Si", 0.1667, 0.1667, 0.1653], ["Si", 0.3333, 0.5, 0.1653], ["Si", 0.5, 0.8333, 0.1653], ["Si", 0.5, 0.3333, 0.1653], ["Si", 0.6667, 0.6667, 0.1653], ["Si", 0.8333, 0.0, 0.1653], ["Si", 0.6667, 0.1667, 0.1653], ["Si", 0.8333, 0.5, 0.1653], ["Si", 0.0, 0.8333, 0.1653], ["Si", 0.0, 0.3333, 0.1653], ["C", 1.0, 0.5, 0.179], ["C", 0.1667, 0.8333, 0.179], ["C", 0.0, 0.0, 0.179], ["C", 0.1667, 0.3333, 0.179], ["C", 0.3333, 0.6667, 0.179], ["C", 0.3333, 0.1667, 0.179], ["C", 0.5, 0.5, 0.179], ["C", 0.6667, 0.8333, 0.179], ["C", 0.5, 1.0, 0.179], ["C", 0.6667, 0.3333, 0.179], ["C", 0.8333, 0.6667, 0.179], ["C", 0.8333, 0.1667, 0.179], ["Si", 1.0, 0.5, 0.2204], ["Si", 0.1667, 0.8333, 0.2204], ["Si", 0.0, 0.0, 0.2204], ["Si", 0.1667, 0.3333, 0.2204], ["Si", 0.3333, 0.6667, 0.2204], ["Si", 0.3333, 0.1667, 0.2204], ["Si", 0.5, 0.5, 0.2204], ["Si", 0.6667, 0.8333, 0.2204], ["Si", 0.5, 1.0, 0.2204], ["Si", 0.6667, 0.3333, 0.2204], ["Si", 0.8333, 0.6667, 0.2204], ["Si", 0.8333, 0.1667, 0.2204], ["C", 0.1667, 0.6667, 0.2342], ["C", 0.3333, 0.0, 0.2342], ["C", 0.1667, 0.1667, 0.2342], ["C", 0.3333, 0.5, 0.2342], ["C", 0.5, 0.8333, 0.2342], ["C", 0.5, 0.3333, 0.2342], ["C", 0.6667, 0.6667, 0.2342], ["C", 0.8333, 0.0, 0.2342], ["C", 0.6667, 0.1667, 0.2342], ["C", 0.8333, 0.5, 0.2342], ["C", 0.0, 0.8333, 0.2342], ["C", 0.0, 0.3333, 0.2342], ["H", 0.1667, 0.6667, 0.2576], ["H", 0.3333, 0.0, 0.2576], ["H", 0.1667, 0.1667, 0.2576], ["H", 0.3333, 0.5, 0.2576], ["H", 0.5, 0.8333, 0.2576], ["H", 0.5, 0.3333, 0.2576], ["H", 0.6667, 0.6667, 0.2576], ["H", 0.8333, 0.0, 0.2576], ["H", 0.6667, 0.1667, 0.2576], ["H", 0.8333, 0.5, 0.2576], ["H", 0.0, 0.8333, 0.2576], ["H", 0.0, 0.3333, 0.2576], ["N", 0.9154, 0.0391, 0.9031], ["Si", 0.573, 0.4261, 0.6585], ["Si", 0.7413, 0.431, 0.8273], ["N", 0.9117, 0.7639, 0.8743], ["O", 0.1449, 0.9104, 0.9101], ["Hf", 0.6764, 0.1513, 0.7263], ["O", 0.0157, 0.1519, 0.686], ["N", 0.1549, 0.213, 0.7499], ["O", 0.4402, 0.288, 0.866], ["O", 0.482, 0.0561, 0.9106], ["Si", 0.8444, 0.6846, 0.6726], ["O", 0.6934, 0.5405, 0.6814], ["Si", 0.5318, 0.5795, 0.7639], ["O", 0.3407, 0.8787, 0.6796], ["O", 0.3342, 0.1567, 0.9633], ["O", 0.976, 0.6628, 0.6842], ["N", 0.9822, 0.5924, 0.913], ["O", 0.3253, 0.6811, 0.6379], ["Si", 0.3837, 0.6585, 0.8877], ["N", 0.6934, 0.7372, 0.7602], ["N", 0.3808, 0.5609, 0.7467], ["O", 0.4683, 0.6338, 0.9143], ["O", 0.0829, 0.4298, 0.7544], ["O", 0.9984, 0.2719, 0.8635], ["N", 0.5343, 0.9406, 0.7455], ["Hf", 0.2325, 0.0124, 0.8117], ["O", 0.3007, 0.5003, 0.8682], ["Hf", 0.5065, 0.8426, 0.6621], ["O", 0.5216, 0.5318, 0.963], ["O", 0.4821, 0.7004, 0.6972], ["Hf", 0.1408, 0.5658, 0.9371], ["O", 0.2166, 0.9082, 0.8471], ["Hf", 0.0212, 0.2555, 0.7234], ["O", 0.2698, 0.7013, 0.9024], ["N", 0.3186, 0.1604, 0.6356], ["O", 0.8437, 0.6896, 0.6368], ["O", 0.8458, 0.8248, 0.6873], ["O", 0.185, 0.8281, 0.965], ["Hf", 0.8707, 0.7374, 0.7826], ["O", 0.5089, 0.5003, 0.636], ["O", 0.8739, 0.314, 0.7043], ["O", 0.4077, 0.0304, 0.7908], ["Si", 0.4352, 0.8964, 0.7769], ["N", 0.0036, 0.0051, 0.9583], ["Hf", 0.1992, 0.0516, 0.7319], ["Si", 0.8001, 0.7002, 0.8459], ["O", 0.8303, 0.1727, 0.6376], ["O", 0.4939, 0.0025, 0.9643], ["O", 0.1921, 0.3956, 0.8208], ["O", 0.5234, 0.8677, 0.8027], ["Si", 0.5878, 0.6694, 0.9401], ["O", 0.3134, 0.2288, 0.8077], ["O", 0.6799, 0.9739, 0.6895], ["Hf", 0.3103, 0.9951, 0.9393], ["Si", 0.1354, 0.4339, 0.851], ["Hf", 0.4235, 0.4143, 0.8353], ["O", 0.0058, 0.0218, 0.6345], ["O", 0.2708, 0.7583, 0.7749], ["Si", 0.8632, 0.1133, 0.8764], ["O", 0.0647, 0.9188, 0.786], ["O", 0.4053, 0.1401, 0.7378], ["O", 0.7666, 0.0173, 0.8496], ["Hf", 0.8483, 0.9816, 0.6627], ["O", 0.4565, 0.5375, 0.7975], ["N", 0.8446, 0.6054, 0.8209], ["N", 0.6432, 0.8339, 0.9571], ["N", 0.0693, 0.5445, 0.8577], ["O", 0.2394, 0.4063, 0.6969], ["O", 0.4978, 0.0059, 0.6359], ["O", 0.727, 0.6722, 0.923], ["O", 0.047, 0.3762, 0.9159], ["Hf", 0.8031, 0.5244, 0.94], ["O", 0.9935, 0.4955, 0.6391], ["Hf", 0.5111, 0.26, 0.7723], ["O", 0.76, 0.1617, 0.8961], ["O", 0.4416, 0.3166, 0.6798], ["Hf", 0.6541, 0.8605, 0.7295], ["Hf", 0.1141, 0.6614, 0.7457], ["O", 0.2061, 0.6211, 0.7076], ["Hf", 0.8078, 0.3157, 0.6626], ["N", 0.7452, 0.3215, 0.8514], ["Hf", 0.9076, 0.4056, 0.8868], ["Hf", 0.2268, 0.3951, 0.7749], ["Hf", 0.0962, 0.7469, 0.8763], ["Hf", 0.0013, 0.1832, 0.9405], ["O", 0.4896, 0.7851, 0.8662], ["O", 0.9248, 0.6114, 0.762], ["O", 0.6109, 0.1877, 0.6869], ["Si", 0.3299, 0.5676, 0.7118], ["O", 0.8615, 0.6892, 0.9672], ["O", 0.5832, 0.371, 0.8132], ["N", 0.6672, 0.8492, 0.6371], ["O", 0.8247, 0.0801, 0.7362], ["O", 0.3096, 0.654, 0.9648], ["O", 0.6152, 0.616, 0.8493], ["Hf", 0.9336, 0.8691, 0.9191], ["Hf", 0.6252, 0.8301, 0.8331], ["O", 0.7046, 0.3816, 0.9059], ["O", 0.1578, 0.8244, 0.6347], ["Hf", 0.1582, 0.6964, 0.6654], ["O", 0.9782, 0.5049, 0.9666], ["N", 0.818, 0.1574, 0.9607], ["Hf", 0.5725, 0.2254, 0.8811], ["N", 0.6579, 0.3491, 0.639], ["O", 0.171, 0.3384, 0.6347], ["O", 0.6867, 0.263, 0.7612], ["O", 0.5517, 0.4432, 0.7555], ["O", 0.1607, 0.3449, 0.9644], ["Hf", 0.4046, 0.0946, 0.6675], ["O", 0.6773, 0.3532, 0.9651], ["Hf", 0.2225, 0.2436, 0.6657], ["O", 0.1358, 0.8459, 0.7329], ["O", 0.2182, 0.0681, 0.6894], ["O", 0.8088, 0.8211, 0.8214], ["Hf", 0.6504, 0.0206, 0.9362]]}, "structure_after_r2scan": {"lattice_angstrom": [[9.228, 5.328, 0.0], [-9.228, 5.328, 0.0], [0.0, 0.0, 45.691]], "sites_fractional": [["Si", 0.9988, 0.4975, 0.601], ["Si", 0.1645, 0.8324, 0.5997], ["Si", 0.0024, 0.0036, 0.5986], ["Si", 0.1674, 0.3316, 0.5999], ["Si", 0.3299, 0.6658, 0.6007], ["Si", 0.3284, 0.1619, 0.5997], ["Si", 0.4999, 0.4987, 0.5996], ["Si", 0.6662, 0.8337, 0.6], ["Si", 0.4983, 0.9999, 0.5996], ["Si", 0.6626, 0.3358, 0.6008], ["Si", 0.8348, 0.6707, 0.6004], ["Si", 0.8322, 0.1663, 0.6002], ["C", 0.164, 0.664, 0.5867], ["C", 0.332, 0.9972, 0.5857], ["C", 0.1666, 0.1677, 0.5849], ["C", 0.3337, 0.5015, 0.5871], ["C", 0.4976, 0.8321, 0.5865], ["C", 0.4973, 0.3319, 0.5859], ["C", 0.6667, 0.6666, 0.5865], ["C", 0.8327, 0.0013, 0.586], ["C", 0.6663, 0.1687, 0.5872], ["C", 0.8336, 0.5014, 0.5874], ["C", 0.0, 0.8348, 0.586], ["C", 0.9993, 0.3325, 0.5869], ["Si", 0.1661, 0.6658, 0.545], ["Si", 0.333, 0.9993, 0.5447], ["Si", 0.1668, 0.1669, 0.5444], ["Si", 0.3336, 0.5004, 0.5451], ["Si", 0.499, 0.8327, 0.5449], ["Si", 0.4996, 0.3329, 0.5448], ["Si", 0.6668, 0.6666, 0.545], ["Si", 0.8332, 0.0006, 0.5447], ["Si", 0.6666, 0.1672, 0.5451], ["Si", 0.8334, 0.5003, 0.5453], ["Si", 0.0001, 0.8336, 0.5447], ["Si", 0.9997, 0.3329, 0.5451], ["C", 0.1667, 0.5, 0.531], ["C", 0.3333, 0.8333, 0.531], ["C", 0.1667, 1.0, 0.531], ["C", 0.3333, 0.3333, 0.531], ["C", 0.5, 0.6667, 0.531], ["C", 0.5, 0.1667, 0.531], ["C", 0.6667, 0.5, 0.531], ["C", 0.8333, 0.8333, 0.531], ["C", 0.6667, 1.0, 0.531], ["C", 0.8333, 0.3333, 0.531], ["C", 0.0, 0.6667, 0.531], ["C", 0.0, 0.1667, 0.531], ["Si", 0.1667, 0.5, 0.4896], ["Si", 0.3333, 0.8333, 0.4896], ["Si", 0.1667, 1.0, 0.4896], ["Si", 0.3333, 0.3333, 0.4896], ["Si", 0.5, 0.6667, 0.4896], ["Si", 0.5, 0.1667, 0.4896], ["Si", 0.6667, 0.5, 0.4896], ["Si", 0.8333, 0.8333, 0.4896], ["Si", 0.6667, 1.0, 0.4896], ["Si", 0.8333, 0.3333, 0.4896], ["Si", 0.0, 0.6667, 0.4896], ["Si", 0.0, 0.1667, 0.4896], ["C", 0.1667, 0.6667, 0.4758], ["C", 0.3333, 0.0, 0.4758], ["C", 0.1667, 0.1667, 0.4758], ["C", 0.3333, 0.5, 0.4758], ["C", 0.5, 0.8333, 0.4758], ["C", 0.5, 0.3333, 0.4758], ["C", 0.6667, 0.6667, 0.4758], ["C", 0.8333, 0.0, 0.4758], ["C", 0.6667, 0.1667, 0.4758], ["C", 0.8333, 0.5, 0.4758], ["C", 0.0, 0.8333, 0.4758], ["C", 0.0, 0.3333, 0.4758], ["Si", 0.1667, 0.6667, 0.4344], ["Si", 0.3333, 0.0, 0.4344], ["Si", 0.1667, 0.1667, 0.4344], ["Si", 0.3333, 0.5, 0.4344], ["Si", 0.5, 0.8333, 0.4344], ["Si", 0.5, 0.3333, 0.4344], ["Si", 0.6667, 0.6667, 0.4344], ["Si", 0.8333, 0.0, 0.4344], ["Si", 0.6667, 0.1667, 0.4344], ["Si", 0.8333, 0.5, 0.4344], ["Si", 0.0, 0.8333, 0.4344], ["Si", 0.0, 0.3333, 0.4344], ["C", 1.0, 0.5, 0.4208], ["C", 0.1667, 0.8333, 0.4208], ["C", 0.0, 0.0, 0.4208], ["C", 0.1667, 0.3333, 0.4208], ["C", 0.3333, 0.6667, 0.4208], ["C", 0.3333, 0.1667, 0.4208], ["C", 0.5, 0.5, 0.4208], ["C", 0.6667, 0.8333, 0.4208], ["C", 0.5, 1.0, 0.4208], ["C", 0.6667, 0.3333, 0.4208], ["C", 0.8333, 0.6667, 0.4208], ["C", 0.8333, 0.1667, 0.4208], ["Si", 1.0, 0.5, 0.3794], ["Si", 0.1667, 0.8333, 0.3794], ["Si", 0.0, 0.0, 0.3794], ["Si", 0.1667, 0.3333, 0.3794], ["Si", 0.3333, 0.6667, 0.3794], ["Si", 0.3333, 0.1667, 0.3794], ["Si", 0.5, 0.5, 0.3794], ["Si", 0.6667, 0.8333, 0.3794], ["Si", 0.5, 1.0, 0.3794], ["Si", 0.6667, 0.3333, 0.3794], ["Si", 0.8333, 0.6667, 0.3794], ["Si", 0.8333, 0.1667, 0.3794], ["C", 0.1667, 0.6667, 0.3655], ["C", 0.3333, 0.0, 0.3655], ["C", 0.1667, 0.1667, 0.3655], ["C", 0.3333, 0.5, 0.3655], ["C", 0.5, 0.8333, 0.3655], ["C", 0.5, 0.3333, 0.3655], ["C", 0.6667, 0.6667, 0.3655], ["C", 0.8333, 0.0, 0.3655], ["C", 0.6667, 0.1667, 0.3655], ["C", 0.8333, 0.5, 0.3655], ["C", 0.0, 0.8333, 0.3655], ["C", 0.0, 0.3333, 0.3655], ["H", 0.1667, 0.6667, 0.3421], ["H", 0.3333, 0.0, 0.3421], ["H", 0.1667, 0.1667, 0.3421], ["H", 0.3333, 0.5, 0.3421], ["H", 0.5, 0.8333, 0.3421], ["H", 0.5, 0.3333, 0.3421], ["H", 0.6667, 0.6667, 0.3421], ["H", 0.8333, 0.0, 0.3421], ["H", 0.6667, 0.1667, 0.3421], ["H", 0.8333, 0.5, 0.3421], ["H", 0.0, 0.8333, 0.3421], ["H", 0.0, 0.3333, 0.3421], ["Si", 0.9952, 0.4979, 0.0022], ["Si", 0.1688, 0.8302, 0.0012], ["Si", 0.0026, 0.9963, 0.9966], ["Si", 0.1672, 0.3357, 0.9999], ["Si", 0.3295, 0.6636, 0.9998], ["Si", 0.334, 0.1661, 0.999], ["Si", 0.5042, 0.5031, 0.9994], ["Si", 0.6642, 0.8314, 0.9966], ["Si", 0.4988, 0.9986, 0.0015], ["Si", 0.6677, 0.3347, 0.0004], ["Si", 0.8412, 0.671, 0.0013], ["Si", 0.8303, 0.1626, 0.9989], ["C", 0.1649, 0.6634, 0.0147], ["C", 0.334, 0.0004, 0.0142], ["C", 0.1669, 0.1667, 0.0121], ["C", 0.3357, 0.5, 0.0132], ["C", 0.4993, 0.8313, 0.0128], ["C", 0.4995, 0.3337, 0.0127], ["C", 0.67, 0.6695, 0.0127], ["C", 0.8332, 0.9964, 0.0117], ["C", 0.6664, 0.1661, 0.0134], ["C", 0.8317, 0.5002, 0.0152], ["C", 0.0052, 0.8364, 0.0141], ["C", 0.9976, 0.3306, 0.0136], ["Si", 0.1663, 0.6661, 0.0555], ["Si", 0.3333, 0.0002, 0.0553], ["Si", 0.1664, 0.1663, 0.0542], ["Si", 0.3338, 0.4997, 0.0548], ["Si", 0.5002, 0.8326, 0.0547], ["Si", 0.4995, 0.3334, 0.0546], ["Si", 0.6673, 0.6679, 0.0546], ["Si", 0.8332, 0.9986, 0.0539], ["Si", 0.667, 0.1666, 0.055], ["Si", 0.8329, 0.5001, 0.0557], ["Si", 0.0011, 0.8346, 0.0551], ["Si", 0.9991, 0.3321, 0.055], ["C", 0.1667, 0.5, 0.0688], ["C", 0.3333, 0.8333, 0.0688], ["C", 0.1667, 1.0, 0.0688], ["C", 0.3333, 0.3333, 0.0688], ["C", 0.5, 0.6667, 0.0688], ["C", 0.5, 0.1667, 0.0688], ["C", 0.6667, 0.5, 0.0688], ["C", 0.8333, 0.8333, 0.0688], ["C", 0.6667, 1.0, 0.0688], ["C", 0.8333, 0.3333, 0.0688], ["C", 0.0, 0.6667, 0.0688], ["C", 0.0, 0.1667, 0.0688], ["Si", 0.1667, 0.5, 0.1102], ["Si", 0.3333, 0.8333, 0.1102], ["Si", 0.1667, 1.0, 0.1102], ["Si", 0.3333, 0.3333, 0.1102], ["Si", 0.5, 0.6667, 0.1102], ["Si", 0.5, 0.1667, 0.1102], ["Si", 0.6667, 0.5, 0.1102], ["Si", 0.8333, 0.8333, 0.1102], ["Si", 0.6667, 1.0, 0.1102], ["Si", 0.8333, 0.3333, 0.1102], ["Si", 0.0, 0.6667, 0.1102], ["Si", 0.0, 0.1667, 0.1102], ["C", 0.1667, 0.6667, 0.124], ["C", 0.3333, 0.0, 0.124], ["C", 0.1667, 0.1667, 0.124], ["C", 0.3333, 0.5, 0.124], ["C", 0.5, 0.8333, 0.124], ["C", 0.5, 0.3333, 0.124], ["C", 0.6667, 0.6667, 0.124], ["C", 0.8333, 0.0, 0.124], ["C", 0.6667, 0.1667, 0.124], ["C", 0.8333, 0.5, 0.124], ["C", 0.0, 0.8333, 0.124], ["C", 0.0, 0.3333, 0.124], ["Si", 0.1667, 0.6667, 0.1653], ["Si", 0.3333, 0.0, 0.1653], ["Si", 0.1667, 0.1667, 0.1653], ["Si", 0.3333, 0.5, 0.1653], ["Si", 0.5, 0.8333, 0.1653], ["Si", 0.5, 0.3333, 0.1653], ["Si", 0.6667, 0.6667, 0.1653], ["Si", 0.8333, 0.0, 0.1653], ["Si", 0.6667, 0.1667, 0.1653], ["Si", 0.8333, 0.5, 0.1653], ["Si", 0.0, 0.8333, 0.1653], ["Si", 0.0, 0.3333, 0.1653], ["C", 1.0, 0.5, 0.179], ["C", 0.1667, 0.8333, 0.179], ["C", 0.0, 0.0, 0.179], ["C", 0.1667, 0.3333, 0.179], ["C", 0.3333, 0.6667, 0.179], ["C", 0.3333, 0.1667, 0.179], ["C", 0.5, 0.5, 0.179], ["C", 0.6667, 0.8333, 0.179], ["C", 0.5, 1.0, 0.179], ["C", 0.6667, 0.3333, 0.179], ["C", 0.8333, 0.6667, 0.179], ["C", 0.8333, 0.1667, 0.179], ["Si", 1.0, 0.5, 0.2204], ["Si", 0.1667, 0.8333, 0.2204], ["Si", 0.0, 0.0, 0.2204], ["Si", 0.1667, 0.3333, 0.2204], ["Si", 0.3333, 0.6667, 0.2204], ["Si", 0.3333, 0.1667, 0.2204], ["Si", 0.5, 0.5, 0.2204], ["Si", 0.6667, 0.8333, 0.2204], ["Si", 0.5, 1.0, 0.2204], ["Si", 0.6667, 0.3333, 0.2204], ["Si", 0.8333, 0.6667, 0.2204], ["Si", 0.8333, 0.1667, 0.2204], ["C", 0.1667, 0.6667, 0.2342], ["C", 0.3333, 0.0, 0.2342], ["C", 0.1667, 0.1667, 0.2342], ["C", 0.3333, 0.5, 0.2342], ["C", 0.5, 0.8333, 0.2342], ["C", 0.5, 0.3333, 0.2342], ["C", 0.6667, 0.6667, 0.2342], ["C", 0.8333, 0.0, 0.2342], ["C", 0.6667, 0.1667, 0.2342], ["C", 0.8333, 0.5, 0.2342], ["C", 0.0, 0.8333, 0.2342], ["C", 0.0, 0.3333, 0.2342], ["H", 0.1667, 0.6667, 0.2576], ["H", 0.3333, 0.0, 0.2576], ["H", 0.1667, 0.1667, 0.2576], ["H", 0.3333, 0.5, 0.2576], ["H", 0.5, 0.8333, 0.2576], ["H", 0.5, 0.3333, 0.2576], ["H", 0.6667, 0.6667, 0.2576], ["H", 0.8333, 0.0, 0.2576], ["H", 0.6667, 0.1667, 0.2576], ["H", 0.8333, 0.5, 0.2576], ["H", 0.0, 0.8333, 0.2576], ["H", 0.0, 0.3333, 0.2576], ["N", 0.9235, 0.0203, 0.9035], ["Si", 0.5707, 0.4193, 0.6581], ["Si", 0.7513, 0.4103, 0.8272], ["N", 0.9162, 0.7412, 0.875], ["O", 0.1517, 0.8934, 0.9092], ["Hf", 0.6858, 0.1257, 0.7234], ["O", 0.0206, 0.1327, 0.6867], ["N", 0.1488, 0.1968, 0.7508], ["O", 0.4507, 0.2701, 0.8666], ["O", 0.4842, 0.0359, 0.9105], ["Si", 0.8398, 0.6721, 0.6718], ["O", 0.6839, 0.5377, 0.6811], ["Si", 0.5298, 0.5465, 0.762], ["O", 0.343, 0.8695, 0.68], ["O", 0.3369, 0.1522, 0.9629], ["O", 0.9588, 0.6282, 0.6816], ["N", 0.9876, 0.5687, 0.9123], ["O", 0.3218, 0.6729, 0.6379], ["Si", 0.3819, 0.6293, 0.8872], ["N", 0.6948, 0.7019, 0.7586], ["N", 0.3833, 0.5471, 0.7463], ["O", 0.47, 0.6137, 0.9142], ["O", 0.0887, 0.4203, 0.7542], ["O", 0.9983, 0.2434, 0.8623], ["N", 0.5427, 0.9186, 0.7455], ["Hf", 0.2497, 0.9656, 0.8039], ["O", 0.2995, 0.4685, 0.8691], ["Hf", 0.5044, 0.8301, 0.6619], ["O", 0.5216, 0.5216, 0.9632], ["O", 0.4822, 0.6831, 0.6962], ["Hf", 0.1432, 0.5378, 0.9373], ["O", 0.2046, 0.8655, 0.841], ["Hf", 0.0261, 0.2422, 0.7232], ["O", 0.2692, 0.6728, 0.9018], ["N", 0.3148, 0.1451, 0.6361], ["O", 0.8403, 0.6844, 0.6362], ["O", 0.8521, 0.8166, 0.6871], ["O", 0.187, 0.829, 0.9655], ["Hf", 0.8724, 0.7137, 0.7826], ["O", 0.5053, 0.492, 0.6357], ["O", 0.8791, 0.2959, 0.7028], ["O", 0.4686, 0.0267, 0.797], ["Si", 0.4598, 0.8873, 0.7786], ["N", 0.0091, 0.9952, 0.9585], ["Hf", 0.1649, 0.0118, 0.7343], ["Si", 0.8085, 0.6782, 0.8459], ["O", 0.8306, 0.1711, 0.6379], ["O", 0.4957, 0.9972, 0.9646], ["O", 0.1983, 0.3637, 0.8212], ["O", 0.5244, 0.8136, 0.8005], ["Si", 0.5904, 0.6571, 0.9401], ["O", 0.3257, 0.1838, 0.8094], ["O", 0.6767, 0.9569, 0.6898], ["Hf", 0.3136, 0.9884, 0.9397], ["Si", 0.1382, 0.4052, 0.8508], ["Hf", 0.4206, 0.3741, 0.8338], ["O", 0.0033, 0.0137, 0.6344], ["O", 0.2775, 0.7861, 0.7773], ["Si", 0.8658, 0.0871, 0.8764], ["O", 0.065, 0.897, 0.7795], ["O", 0.342, 0.0719, 0.7546], ["O", 0.7645, 0.9846, 0.8507], ["Hf", 0.8486, 0.9731, 0.6628], ["O", 0.4527, 0.4965, 0.7955], ["N", 0.8555, 0.5847, 0.8213], ["N", 0.6421, 0.8216, 0.957], ["N", 0.0738, 0.5183, 0.8567], ["O", 0.2379, 0.391, 0.6971], ["O", 0.4965, 0.9962, 0.6359], ["O", 0.7286, 0.6585, 0.9229], ["O", 0.0495, 0.351, 0.9142], ["Hf", 0.8075, 0.51, 0.9391], ["O", 0.9963, 0.4876, 0.6382], ["Hf", 0.5151, 0.2348, 0.7738], ["O", 0.7624, 0.1366, 0.8959], ["O", 0.4424, 0.3067, 0.6793], ["Hf", 0.6559, 0.8322, 0.729], ["Hf", 0.1266, 0.6526, 0.747], ["O", 0.2099, 0.6093, 0.7077], ["Hf", 0.8153, 0.3192, 0.6623], ["N", 0.7492, 0.2958, 0.8508], ["Hf", 0.9131, 0.3833, 0.8861], ["Hf", 0.2264, 0.3777, 0.7748], ["Hf", 0.1016, 0.7255, 0.8754], ["Hf", 0.0004, 0.1664, 0.9402], ["O", 0.4835, 0.7515, 0.8644], ["O", 0.938, 0.5905, 0.7641], ["O", 0.6127, 0.1752, 0.6868], ["Si", 0.3307, 0.5529, 0.7114], ["O", 0.8674, 0.6802, 0.9661], ["O", 0.5964, 0.3562, 0.8117], ["N", 0.6678, 0.8439, 0.6371], ["O", 0.833, 0.0542, 0.7346], ["O", 0.3103, 0.6507, 0.9645], ["O", 0.6227, 0.5948, 0.8481], ["Hf", 0.9413, 0.8517, 0.9196], ["Hf", 0.6286, 0.7967, 0.8334], ["O", 0.7097, 0.3594, 0.9059], ["O", 0.1548, 0.8152, 0.6354], ["Hf", 0.1579, 0.6898, 0.6661], ["O", 0.9814, 0.4966, 0.9661], ["N", 0.8175, 0.1443, 0.9605], ["Hf", 0.5797, 0.2035, 0.8808], ["N", 0.6593, 0.3451, 0.6392], ["O", 0.1734, 0.3277, 0.6353], ["O", 0.68, 0.2359, 0.7563], ["O", 0.5335, 0.4019, 0.7523], ["O", 0.1544, 0.3429, 0.9638], ["Hf", 0.4068, 0.0847, 0.6678], ["O", 0.6792, 0.3467, 0.965], ["Hf", 0.223, 0.2294, 0.6661], ["O", 0.1208, 0.8084, 0.7266], ["O", 0.2354, 0.0644, 0.6933], ["O", 0.8194, 0.7994, 0.8207], ["Hf", 0.6477, 0.0067, 0.9365]]}, "definitions": "The barrier for holes is the channel's valence edge less the insulator's, and that for electrons is the insulator's conduction edge less the channel's. By our own rule, the glass's valence edge passes over one filled level for every 20 anions, which in oxides usually puts it 0.2 to 0.7 eV under the highest, and with nitrogen can put it further. Its conduction edge passes over up to as many empty levels that are spread over fewer than ten atoms.", "run_times": ["r²SCAN and HSE06 on the channel's crystal (8 atoms): 8 s on 16 vCPUs (Intel Xeon).", "melt, quench and vibrations of the glass with PET-MAD, 6 runs (104 atoms): 2,120 to 2,513 s each on 4 vCPUs (AMD EPYC).", "r²SCAN relaxation of the glass in the DFT code, 6 runs (104 atoms): 270 to 1,382 s each on 16 vCPUs (Intel Xeon).", "levels of the glass in the DFT code, once with HSE06 and twice with dielectric-dependent PBE0, 6 runs (104 atoms): 652 to 1,276 s each on 16 vCPUs (Intel Xeon).", "melt and quench of the insulator on the channel with PET-MAD, 10 runs (283 atoms): 1,268 to 1,896 s each on 16 vCPUs (AMD EPYC).", "r²SCAN relaxation of the stack in the DFT code, 10 runs (379 atoms): 259 to 612 s each on 16 vCPUs (Intel Xeon)."]}